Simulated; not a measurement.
{"formula": "CuInO2", "space_group": "R-3m", "property": "relaxed structure and ground state", "method": {"name": "optB88-vdW", "program": "VASP 6.6.1", "in_general": "The crystal is relaxed with density functional theory in VASP, a plane-wave PAW code, using optB88-vdW, a nonlocal van der Waals functional, with spin. DFT starts from a learned potential's guess (PET-MAD or PET-OMat) where that lies near the starting structure, and from the starting structure too where the guess goes far. A few collinear magnetic orders are tried wherever a moment survives, and the relaxation keeps the starting symmetry unless such an order lowers it. All this is at 0 K, for perfectly ordered crystals, without zero-point energy, spin–orbit coupling or a Hubbard U. VASP gives the energies, forces and stresses, and our own optimiser moves the atoms and the cell, with the stress corrected for the finite cutoff."}, "structure": {"cell": {"a": 3.337, "c": 17.488}, "sites": [["Cu", "3a", 0, 0, 0], ["In", "3b", 0, 0, 0.5], ["O", "6c", 0, 0, 0.1055]], "relaxed_in": "optB88-vdW", "starting_structure": "a measured one from the Crystallography Open Database", "before_relaxation": {"space_group": "R-3m", "cell": {"a": 3.292, "c": 17.388}, "sites": [["Cu", "3a", 0, 0, 0], ["In", "3b", 0, 0, 0.5], ["O", "6c", 0, 0, 0.1061]]}}, "values": {"volume_Å3_per_atom": 14.06, "density_g_per_cm3": 6.21, "formation_energy_eV_per_atom": -1.306, "band_gap_eV": 0.35, "least_direct_gap_eV": 0.7, "magnetic_order": "none"}, "measured": ["Measured at an unlisted temperature: a = 3.292 Å and c = 17.388 Å (Shimode et al., Journal of Solid State Chemistry 151, 16, 2000; COD 1521924). The relaxed volume is 3.3% larger. In the measured cell, the relaxed fractional coordinates put every atom within 0.01 Å of its measured place."], "notes_on_the_results": {"notes": ["Relaxed CuInO₂: space group R-3m, 4 atoms in the primitive cell, 14.06 Å³ per atom, 6.21 g/cm³", "Neighbours: Cu has 2 O at 1.85 Å (180° apart). In has 6 O at 2.20 Å [InO₆ octahedron, angles 82 to 98°]. O has 1 Cu at 1.85 Å and 3 In at 2.20 Å. The shortest Cu–Cu distance is 3.34 Å, In–In 3.34 Å and Cu–In 3.49 Å.", "Formation energy: −1.306 eV per atom, from fcc Cu (space group Fm-3m), tetragonal In (space group I4/mmm) and O₂ molecules.", "Magnetism: no moments. No lower state came from starting with parallel or opposed spins.", "Band gap (optB88-vdW): 0.35 eV, indirect, from a point near k = (0.31, 0.31, 1.5) to Γ. The least direct gap is 0.70 eV, at Γ. Here k is in the reciprocal axes of the conventional cell."]}, "run_times": {"this_calculation": ["VASP, optB88-vdW single point, 6 runs: from 17 s (4 atoms, 200 k-points, light settings) to 64 s (8 atoms, 100 k-points, spin-polarised, light settings) on 16 vCPUs, summing to 2.9 min.", "The learned potential PET-OMat, finite-difference Hessian to precondition DFT's relaxation (4 atoms): 7 s on 4 vCPUs (AMD EPYC).", "VASP, optB88-vdW relaxation (4 atoms, 196 k-points, 3 steps): 52 s on 16 vCPUs (AMD EPYC).", "VASP, optB88-vdW single point with band energies (4 atoms, 400 k-points, bands at 241 k-points): 49 s on 16 vCPUs (Intel Xeon).", "Together these used 74 vCPU-minutes."]}}